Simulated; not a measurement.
{"material": "amorphous As₁₃Te₆₆Se₂₁", "family": "selector and phase-change alloys", "design": {"base": "Te", "second": "As", "second_percent": 13, "third": "Se", "third_percent": 21, "fourth": null, "fourth_percent": 0}, "nominal_atomic_percent": {"As": 13.0, "Se": 21.0, "Te": 66.0}, "method": "One cell of this glass. A learned potential (a NEP) made a melt of about 100 atoms at 1400 K. The DFT code then cooled it on r²SCAN+rVV10's own forces, from 1200 to 300 K at 14 K/ps under 0.3 GPa, at Γ, with large-core PAW datasets, a cutoff of 300 eV, a smearing of 0.15 eV, steps of 10 fs and a loose convergence of the electrons. It then relaxed the atoms and the volume at 0 K, with its usual datasets. One cell's values scatter about the glass's. The load was chosen to bring six trial glasses near their measured densities when a learned potential cooled them. So fast a quench leaves more disorder than a real glass has, and the composition may really crystallise or unmix. The DFT code calculated the cells in r²SCAN+rVV10 at Γ, without spin. A cell counts as relaxed if no force is over 0.15 eV/Å. A learned potential proposes how the ions follow a strain or a field, and directions in which it slides are pinned. That can leave one cell's modulus a fifth too high. The moduli are Voigt's averages, an upper bound. Neighbours are counted within 0.4 Å of the sum of their covalent radii but not across four-membered rings, and their means are over the atoms. The mean bond length averages each kind of bond's median. The formation energy is from the elements' crystals, in the same build and at the same cutoff but on their own k-meshes, with no correction. The electrons' responses are plain r²SCAN's. ε∞ and the Born charges are by perturbation theory, on a shifted 2×2×2 mesh. The spectrum is the DFT code's, of independent electrons on a 2×2×2 mesh, with the empty bands raised by HSE06's shift. Tauc's line is fitted where α is 100,000 to 400,000 per cm. The index is at 1550 nm, from that spectrum alone. The index leaves out the defects' absorption, below the Tauc gap or under 0.25 eV in r²SCAN. From that cut up to the foot of the range of Tauc's fit, or to 0.2 eV above the cut if that is higher, ε₂ is capped by a curve of Tauc's form, (1 − cut/E)², which is scaled to meet the spectrum there, so that ε₂ falls to zero with no step. That shape is a choice. The cut, and the share of ε₂ that the cap keeps, are the whole glass's. A nearly gapless cell's index can be a fifth from the others'. The gap between a cell's HSE06 levels is left out where its gap at Γ in r²SCAN+rVV10 is under 0.25 eV, as such a cell may have a lower state with spin.", "check_against_measurements": "None of these values has been checked against measurements.", "atoms_in_the_cell": {"As": 14, "Se": 21, "Te": 67}, "density_g_per_cm3": 5.293, "youngs_modulus_gpa": null, "mean_coordination": 2.235, "mean_bond_length_angstrom": 2.661, "formation_energy_ev_per_atom": 0.091, "refractive_index": 3.955, "tauc_gap_ev": 0.776, "bulk_modulus_gpa": null, "shear_modulus_gpa": null, "hse06_gap_between_levels_at_gamma_ev": null, "failures": ["It gave no response to a field. Its gap in r²SCAN is under 0.25 eV, at Γ or on a 2×2×2 mesh, which is too narrow for a response to a field."], "structure_relaxed_by_dft": {"cubic_cell_side_angstrom": 15.228, "positions_angstrom": {"As": [[2.503, 10.576, 15.02], [9.6, 4.77, 1.891], [11.734, 4.846, 5.081], [12.541, 11.475, 6.339], [12.807, 9.235, 7.443], [11.196, 15.052, 10.811], [5.196, 6.542, 11.99], [4.906, 10.279, 12.216], [11.74, 6.767, 12.945], [2.671, 1.989, 9.079], [5.622, 7.163, 1.665], [13.431, 8.811, 11.12], [9.607, 13.556, 14.929], [4.417, 2.643, 10.795]], "Se": [[10.122, 11.467, 6.566], [11.975, 10.018, 9.585], [11.932, 9.195, 12.958], [14.581, 4.678, 11.55], [0.676, 0.58, 7.358], [7.289, 15.068, 11.999], [3.359, 7.785, 6.886], [11.699, 3.532, 1.581], [0.552, 12.667, 5.034], [4.197, 0.22, 8.359], [6.879, 3.724, 12.669], [0.939, 1.173, 10.583], [5.699, 9.116, 0.142], [10.935, 6.259, 10.733], [12.594, 2.98, 6.439], [1.334, 14.868, 14.143], [3.531, 8.272, 12.214], [4.995, 10.542, 5.939], [5.872, 5.528, 5.178], [10.724, 8.474, 6.461], [14.804, 6.982, 5.666]], "Te": [[9.496, 3.655, 4.282], [12.582, 3.816, 14.429], [2.779, 12.405, 10.289], [2.622, 1.716, 1.385], [6.846, 9.414, 4.553], [14.474, 5.715, 0.138], [8.089, 1.512, 1.054], [3.753, 2.245, 5.245], [3.1, 11.971, 1.949], [0.034, 11.335, 14.647], [0.427, 3.12, 5.541], [0.2, 10.497, 11.539], [5.503, 3.352, 14.791], [13.208, 5.557, 9.507], [10.856, 6.041, 7.29], [14.192, 0.683, 3.562], [10.228, 15.06, 1.817], [7.183, 12.927, 7.959], [7.785, 4.762, 9.483], [6.01, 2.807, 8.664], [9.601, 13.001, 4.575], [3.682, 5.182, 6.664], [9.606, 0.656, 12.767], [0.683, 4.868, 7.681], [5.862, 11.319, 1.438], [9.366, 3.886, 13.409], [11.821, 12.613, 13.859], [4.21, 14.459, 11.51], [7.494, 7.261, 6.119], [13.317, 14.103, 1.681], [0.656, 10.186, 8.685], [5.494, 13.103, 5.504], [0.019, 5.281, 3.713], [12.244, 2.182, 10.279], [3.8, 3.699, 2.89], [15.199, 12.095, 2.227], [10.463, 0.035, 5.875], [7.548, 12.526, 12.438], [9.44, 6.573, 14.192], [6.309, 0.936, 4.92], [15.226, 2.53, 1.747], [14.358, 9.071, 4.085], [1.94, 7.72, 8.989], [7.975, 9.255, 9.778], [4.949, 10.76, 9.645], [4.133, 5.744, 15.185], [0.145, 6.703, 12.933], [13.2, 12.746, 8.548], [8.541, 0.06, 7.959], [2.691, 14.145, 6.478], [12.113, 8.211, 1.612], [1.309, 10.304, 5.434], [11.259, 10.665, 2.593], [9.127, 12.02, 10.25], [3.201, 4.95, 11.181], [13.443, 15.019, 6.934], [1.586, 1.889, 12.971], [6.067, 0.118, 2.287], [3.566, 7.994, 3.04], [13.156, 14.652, 12.529], [3.728, 13.82, 14.143], [10.584, 2.783, 8.17], [10.185, 6.991, 3.18], [9.338, 11.052, 0.643], [6.049, 6.948, 9.437], [1.72, 8.299, 1.046], [7.325, 9.146, 12.47]]}}, "notes_on_the_results": {"why_null": "Values of hse06_gap_between_levels_at_gamma_ev that aren't known to be sound are left out. Values of youngs_modulus_gpa, bulk_modulus_gpa and shear_modulus_gpa that aren't known to be sound are left out."}, "run_times": ["melt and quench on a learned NEP in LAMMPS, and an anneal on PET-MAD-S 1.6, of which only 4 hot melts are used here, 6 runs (98 to 102 atoms): 977 to 1,087 s each on 4 vCPUs (AMD EPYC).", "r²SCAN+rVV10 dynamics in the DFT code, for one of a quench's four stages, 16 runs (98 to 102 atoms): 194 to 263 s each on one H100.", "r²SCAN+rVV10 relaxation, 4 runs (98 to 102 atoms): 194 to 675 s each on 8 vCPUs (AMD EPYC, Intel Xeon).", "r²SCAN optical spectrum and HSE06 levels in the DFT code, 4 runs (98 to 102 atoms): 222 to 301 s each on 16 vCPUs (Intel Xeon).", "r²SCAN+rVV10 elastic constants in the DFT code, with the ions' moves proposed by the learned potential PET-MAD-S 1.6, 4 runs (98 to 102 atoms): 240 to 1,112 s each on 16 vCPUs (AMD EPYC, Intel Xeon).", "r²SCAN response to a field in the DFT code, 3 runs (98 to 102 atoms): 23 to 26 s each on one H100.", "r²SCAN+rVV10 force constants in the DFT code, along moves proposed by the learned potential PET-MAD-S 1.6, 3 runs (98 to 102 atoms): 167 to 306 s each on 16 vCPUs (AMD EPYC, Intel Xeon)."]}